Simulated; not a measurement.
{"formula": "Ba2CoWO6", "space_group": "Fm-3m", "property": "orbital make-up of the electronic states", "method": {"name": "r²SCAN+U (U = 2.3 eV on Co and 3 eV on W), with Löwdin's projections of the states", "program": "our DFT code", "known_error": "In our tests on eleven compounds of Cr to Ni, VASP's U, which acts on other orbitals than our DFT code's, gave the d states 1 to 9 points more of the valence edge, in one made the lowest empty state another band's, and moved the d states' centre up by up to 0.4 eV and the anion's p down by up to 0.6 in the five where those were compared, while another choice of orbitals often changes a share by 10 to 60% of itself."}, "notes": ["Our DFT code projects the states on free atoms' orbitals, made orthogonal by Löwdin's method, and our own script averages over energy, so counts and shares are approximate.", "A shell's centre is the mean energy of the middle 80% of its filled states, over all its element's atoms, and its marks are the means around their 10% and 90% points. Its count includes its share of the bonds, so a formally empty shell has one too.", "What a shell has below the lowest energy that is counted, as in the 2s bands of N, O and F, is left out, so its count can be short.", "Energies are from the valence-band top, and states are counted down to −12 eV, or −17 for Ba 5p. A shell may have gaps between its marks, so its centre is a mean and needn't be a level. Weight in a distant band can pull a mark far out, and the centre too.", "The U lowers the filled states of the shell that it acts on and raises the empty ones, so these figures depend on its size.", "The shares of the highest filled and the lowest empty state are means over any states that are degenerate with them. Those within 0.3 eV can differ, since a flatter band nearby can outweigh that state.", "The rest of the states lies in shells that aren't named, such as most elements' outer s, or in no orbital, as between the atoms. Most metals' empty p shells aren't projected on, so their neighbours' counts and shares take in part of that weight.", "The empty d shell of Ba is projected on for the shares, and not for the counts.", "The d shell of Ba is wide enough to take in part of the neighbours' states, so its weight in the filled states can be too high.", "These states are calculated without spin–orbit coupling, which would split Ba 5p and W 5d.", "The remaining notes are on the crystal's structure and ground state.", "In our tests on oxides, the gap in r²SCAN with a U missed measured ones by 0.5 eV on average, and was about as often too wide as too narrow.", "r²SCAN+U can choose the wrong magnetic order, or give one to a crystal that really has none."], "caution": "The crystal's structure or ground state is in some doubt; see the notes after the results.", "structure": {"cell": {"a": 8.125}, "sites": [["Ba", "8c", 0.25, 0.25, 0.25], ["Co", "4a", 0, 0, 0], ["W", "4b", 0.5, 0.5, 0.5], ["O", "24e", 0.2627, 0, 0]], "relaxed_in": "r²SCAN+U (U = 2.3 eV on Co and 3 eV on W)", "starting_structure": "a measured one from the Crystallography Open Database"}, "values": {"filled_shells": {"Ba 5p": {"electrons_per_atom": 5.9, "centre_eV": -10.75, "lower_mark_eV": -11.1, "upper_mark_eV": -9.3}, "Co 3d": {"electrons_per_atom": 7.2, "centre_eV": -2.58, "lower_mark_eV": -5.2, "upper_mark_eV": -0.2}, "W 5d": {"electrons_per_atom": 3.1, "centre_eV": -4.41, "lower_mark_eV": -6.0, "upper_mark_eV": -3.2}, "O 2p": {"electrons_per_atom": 5.1, "centre_eV": -2.52, "lower_mark_eV": -5.2, "upper_mark_eV": -0.8}}, "shares_within_0.3_eV_of_the_valence_band_top_percent": {"Co 3d": 60, "O 2p": 37, "Ba 5d": 1, "W 5d": 1, "the rest": 1}, "shares_within_0.3_eV_of_the_conduction_band_bottom_percent": {"Co 3d": 42, "W 5d": 36, "O 2p": 13, "Ba 5d": 6, "the rest": 3}, "shares_of_the_highest_filled_state_percent": {"Co 3d": 59, "O 2p": 38, "Ba 5d": 1, "the rest": 1}, "shares_of_the_lowest_empty_state_percent": {"Co 3d": 48, "W 5d": 30, "O 2p": 14, "Ba 5d": 5, "the rest": 3}}, "ground_state": {"method": "r²SCAN+U", "program": "our DFT code", "energy_above_hull_meV_per_atom": 0, "magnetic_order": "antiferromagnetic"}, "notes_on_the_results": {"notes": ["The highest energy at which Ba 5p holds most of the states is −10.42 eV, and the next band begins 4.25 eV above that.", "The remaining notes are on the crystal's structure and ground state.", "The electrons with a U may settle in several states, and this is the lowest that a search found in this cell."]}, "run_times": {"this_property": ["Our DFT code, r²SCAN+U single point with density of states, 2 runs (20 atoms, 108 k-points, 864-point k-mesh for the density of states, spin-polarised): 67 to 69 s each on 16 vCPUs (AMD EPYC).", "Of these, the runs added for the analysis of the shells used 18 vCPU-minutes.", "Of these, the runs added for the analysis of the band edges used 18 vCPU-minutes."]}}